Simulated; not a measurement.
{"material": "amorphous SiO₂/largely crystalline HfO₂ with an oxide layer of Pm, at 3.6×10¹⁴ cations/cm²", "family": "thinner and thicker dipole layers between amorphous silica and largely crystalline hafnia", "design": {"dopant": "Pm", "codopant": null, "share": 50, "cations": 4}, "added_cations_1e14_per_cm2": {"Pm": 3.63}, "method": "Learned potentials made this structure. NEP89 quenched the two films, and PET-MAD relaxed them, and then, with every mass set to 25 u, melted the middle of the stack at 5000 K, held it at 3200 K for 4.5 ps, cooled it to 1400 K in 9 ps and then to 100 K, and relaxed it. r²SCAN in our DFT code at 500 eV (PAW, Γ point, dipole correction) then relaxed it for up to 12 steps, towards 0.12 eV/Å. Atoms tagged 0 stayed where the potentials put them, and those tagged 2 moved as one body. The undoped stacks' and crystalline oxides' values were calculated beforehand in our DFT code, with the same PAW files. A threshold shift is the vacuum step of a blank, which is the same stack with a layer of HfO₂, less this stack's. The learned potential is poor for open 4f shells, so it melted La in place of Pm, and only the DFT relaxation tells the two apart. There Pm is trivalent, with its 4f electrons held in the core, so their levels are left out of the gap. The blank's layer has as many cations as this one. What HSE06 adds to the blank is taken from a blank with eight. No cell was tested for whether bonds still join the silica to the hafnia.", "check_against_measurements": "At this dose the method failed its check. With La, Al and Y, mean shifts from the blank were 0.165 V off, where predicting no shift gives 0.166, though the three came out in the measured order. From the stack with no layer, which wasn't the check's zero, they were 0.05 V off. The measured values were interpolated or scaled from other doses, and the other elements and quantities are unchecked at this one. No measured shift was compared for Pm.", "limits": "There is no silicon channel, gate metal or fixed charge, and the layer was put at the interface by hand. The potentials have no explicit long-range electrostatics. PET-MAD's energies favour large dipoles more than r²SCAN's do, so it probably exaggerates differences between layers. The slab's free faces can set its gap. The melt's height is fixed by an assumed volume for each oxide, which the added thickness mostly repeats.", "note": "This is one small glass. Its step scatters from glass to glass by 0.6 to 1.2 V, depending on the layer, so only the mean of many is a prediction. A state's shares are as our DFT code divides it among the atoms, and another division would give other shares.", "caution": "Some of these results are doubtful; see the notes after them.", "zero_of_the_shifts": "The blank only adds HfO₂ to HfO₂, which should shift nothing, yet its vacuum step lies 0.21 ± 0.05 V from that of the stack with no layer, for an unknown cause. So the zero of these shifts is unsure by about that much, and those from the blank were mostly more negative than the measured ones.", "threshold_shift_of_all_cells_V": {"mean": -0.421, "standard_error": 0.082, "cells": 128, "mean_from_the_stack_with_no_layer": -0.207}, "r2SCAN": {"vacuum_step_hafnia_less_silica_eV": -0.745, "slab_gap_eV": 3.764, "highest_filled_state_shares": {"Si": 0.02, "O": 0.95, "Hf": 0.0, "Pm": 0.02}, "lowest_empty_state_shares": {"Si": 0.0, "O": 0.43, "Hf": 0.56, "Pm": 0.01}, "threshold_shift_V": -0.322, "largest_force_left_eV_per_angstrom": 0.251, "dopants": {"Pm": {"effective_coordination_number": 4.74, "oxygen_bond_angstrom": 2.316, "share_of_its_oxygens_on_Si": 0.62, "share_of_its_oxygens_on_Hf": 0.56}}, "Si_O_Si_bridges": 40, "oxygens_on_one_Si": 16, "O_O_bonds": 0}, "structure_from_the_learned_potentials": {"cell_angstrom": [10.5, 10.5, 28.0], "elements": "Si Si Si O O Si O Si O O O O O Si O Si O Si O O O Si O O Si O O O O O Si Si Si O Si Si O Si O O O O Si O Si O O O O O Si Si O O O Si Si O O O Si O O Si O O O O O O O O Hf O O O Hf O O O O O O O O O O O Hf Hf O O O O Hf O Hf Hf Hf Hf Hf O O O O Hf O Hf O Hf Hf O O O O Hf O O Hf O Hf Hf Hf O O Hf Hf O Hf Hf O O O O Hf O O O O O O O O O O O O Pm O Pm O Pm Pm O", "tags": "1000001001111010101000100000111111001100000110100011111111101111011010001222122122122221111112211121212112121222112111222112211122122121112212211111111111", "positions_angstrom": [[4.538, 7.904, 11.311], [4.351, 6.326, 8.845], [2.448, 8.462, 7.996], [2.838, 4.144, 6.156], [7.627, 9.33, 5.298], [5.653, 1.527, 7.746], [5.309, 0.548, 8.98], [7.677, 0.293, 5.993], [6.146, 0.677, 6.426], [6.061, 2.15, 13.861], [8.271, 9.0, 13.053], [3.974, 6.655, 10.384], [3.742, 7.749, 12.704], [7.079, 5.138, 6.099], [6.111, 7.97, 11.406], [1.261, 4.443, 6.406], [2.494, 3.934, 10.2], [0.442, 7.311, 6.347], [4.097, 9.425, 10.776], [1.574, 8.473, 6.613], [0.241, 3.421, 5.605], [9.214, 2.897, 5.921], [8.341, 6.258, 12.959], [8.537, 1.519, 5.262], [8.112, 7.9, 5.929], [5.745, 7.101, 8.687], [7.882, 7.853, 7.55], [10.353, 6.924, 7.798], [0.119, 2.97, 10.229], [0.645, 0.152, 10.496], [9.951, 6.832, 9.413], [0.798, 9.048, 10.613], [7.158, 5.079, 13.224], [0.326, 5.637, 10.132], [7.291, 6.694, 8.539], [4.309, 4.074, 6.835], [7.545, 7.114, 15.207], [8.469, 7.65, 13.904], [3.362, 9.729, 8.344], [4.557, 2.524, 7.147], [8.149, 4.062, 5.537], [8.451, 0.153, 7.411], [8.473, 1.536, 8.279], [9.9, 8.254, 10.285], [3.92, 0.038, 9.63], [7.405, 5.312, 7.69], [1.632, 8.374, 9.406], [3.285, 7.091, 7.911], [7.002, 2.208, 8.349], [9.685, 7.836, 5.494], [2.274, 8.055, 13.304], [10.204, 1.475, 10.79], [8.367, 6.49, 9.698], [1.997, 5.274, 17.711], [9.783, 1.491, 12.338], [2.357, 2.506, 15.343], [6.02, 2.546, 12.3], [8.946, 1.113, 9.769], [1.676, 6.668, 13.826], [4.376, 4.826, 8.269], [3.069, 2.667, 11.141], [5.76, 5.767, 13.642], [4.547, 2.983, 11.687], [1.009, 4.216, 9.621], [0.984, 4.418, 8.026], [3.136, 1.344, 10.139], [6.562, 1.265, 11.49], [9.368, 2.627, 7.519], [2.332, 4.031, 14.732], [7.318, 6.586, 5.364], [1.026, 5.926, 5.768], [5.529, 4.662, 5.909], [1.676, 9.637, 18.518], [3.763, 6.418, 20.915], [6.25, 1.171, 22.674], [3.763, 9.917, 20.917], [8.664, 5.275, 16.022], [6.292, 6.418, 20.718], [1.045, 6.414, 20.739], [4.18, 4.579, 19.079], [6.249, 4.669, 22.672], [3.45, 1.164, 22.735], [2.872, 2.668, 16.871], [8.69, 8.165, 22.738], [1.004, 4.664, 22.695], [6.25, 8.174, 22.668], [9.019, 2.911, 20.923], [7.78, 4.269, 14.51], [6.34, 10.472, 18.442], [3.789, 6.373, 18.181], [5.121, 7.904, 19.069], [9.96, 4.589, 19.14], [7.073, 4.874, 18.945], [6.292, 9.924, 20.714], [2.302, 6.415, 22.318], [7.636, 1.424, 18.479], [0.523, 6.387, 18.586], [3.976, 10.175, 15.583], [10.137, 1.162, 21.218], [5.409, 6.949, 15.193], [7.543, 9.916, 22.302], [3.244, 9.728, 17.295], [1.046, 9.916, 20.737], [5.712, 0.393, 16.606], [0.544, 7.141, 16.723], [2.301, 2.913, 22.318], [0.435, 9.863, 16.99], [10.134, 4.662, 21.22], [8.449, 3.521, 16.919], [7.542, 6.415, 22.305], [2.301, 9.915, 22.319], [9.019, 9.913, 20.921], [10.301, 8.291, 19.049], [4.773, 1.279, 19.092], [6.294, 2.914, 20.715], [3.223, 2.547, 18.759], [10.383, 4.927, 15.26], [5.83, 6.348, 17.128], [7.542, 2.912, 22.304], [3.45, 8.165, 22.734], [4.881, 4.667, 21.199], [8.205, 3.395, 18.884], [6.938, 6.884, 18.679], [1.047, 2.909, 20.736], [3.765, 2.916, 20.919], [9.382, 8.618, 16.878], [1.718, 5.828, 15.665], [6.956, 3.939, 12.077], [4.88, 8.169, 21.196], [4.882, 1.167, 21.198], [7.583, 8.856, 18.085], [1.006, 8.166, 22.695], [8.688, 4.662, 22.736], [3.308, 1.347, 14.75], [10.135, 8.165, 21.22], [1.938, 1.102, 18.996], [5.203, 8.813, 14.837], [8.729, 10.306, 15.728], [1.006, 1.166, 22.695], [8.692, 1.161, 22.737], [8.77, 6.582, 17.628], [9.02, 6.414, 20.926], [3.449, 4.666, 22.733], [3.582, 6.599, 16.085], [2.331, 7.632, 18.789], [1.96, 2.456, 12.263], [1.29, 8.702, 12.111], [7.39, 1.705, 15.581], [9.788, 8.012, 14.79], [7.411, 9.786, 11.133], [0.793, 2.032, 14.998], [0.093, 10.35, 14.342], [0.336, 3.621, 13.282], [2.338, 9.219, 14.429]]}, "structure_after_r2SCAN": {"cell_angstrom": [10.5, 10.5, 28.0], "elements": "Si Si Si O O Si O Si O O O O O Si O Si O Si O O O Si O O Si O O O O O Si Si Si O Si Si O Si O O O O Si O Si O O O O O Si Si O O O Si Si O O O Si O O Si O O O O O O O O Hf O O O Hf O O O O O O O O O O O Hf Hf O O O O Hf O Hf Hf Hf Hf Hf O O O O Hf O Hf O Hf Hf O O O O Hf O O Hf O Hf Hf Hf O O Hf Hf O Hf Hf O O O O Hf O O O O O O O O O O O O Pm O Pm O Pm Pm O", "tags": "1000001001111010101000100000111111001100000110100011111111101111011010001222122122122221111112211121212112121222112111222112211122122121112212211111111111", "positions_angstrom": [[4.439, 8.009, 11.302], [4.351, 6.326, 8.845], [2.448, 8.462, 7.996], [2.838, 4.144, 6.156], [7.627, 9.33, 5.298], [5.653, 1.527, 7.746], [5.348, 0.487, 8.954], [7.677, 0.293, 5.993], [6.146, 0.677, 6.426], [6.105, 2.199, 13.798], [8.225, 9.189, 12.922], [3.967, 6.715, 10.376], [3.573, 7.838, 12.661], [7.079, 5.138, 6.099], [6.009, 8.186, 11.362], [1.261, 4.443, 6.406], [2.472, 4.008, 10.216], [0.442, 7.311, 6.347], [3.926, 9.522, 10.794], [1.574, 8.473, 6.613], [0.241, 3.421, 5.605], [9.214, 2.897, 5.921], [8.15, 6.425, 12.901], [8.537, 1.519, 5.262], [8.112, 7.9, 5.929], [5.745, 7.101, 8.687], [7.882, 7.853, 7.55], [10.353, 6.924, 7.798], [0.092, 3.015, 10.235], [0.705, 0.203, 10.309], [9.929, 6.867, 9.399], [0.755, 9.101, 10.526], [6.969, 5.254, 13.173], [0.314, 5.684, 10.125], [7.291, 6.694, 8.539], [4.309, 4.074, 6.835], [7.304, 7.401, 15.091], [8.265, 7.829, 13.796], [3.362, 9.729, 8.344], [4.557, 2.524, 7.147], [8.149, 4.062, 5.537], [8.451, 0.153, 7.411], [8.473, 1.536, 8.279], [9.843, 8.341, 10.178], [3.91, 0.084, 9.597], [7.405, 5.312, 7.69], [1.62, 8.347, 9.394], [3.285, 7.091, 7.911], [7.002, 2.208, 8.349], [9.685, 7.836, 5.494], [2.104, 8.169, 13.255], [10.251, 1.469, 10.725], [8.36, 6.488, 9.699], [1.762, 5.312, 17.564], [9.822, 1.411, 12.271], [2.296, 2.508, 15.161], [6.031, 2.628, 12.258], [8.943, 1.11, 9.764], [1.481, 6.792, 13.772], [4.376, 4.826, 8.269], [3.098, 2.704, 11.072], [5.54, 5.968, 13.396], [4.546, 3.058, 11.662], [0.996, 4.267, 9.627], [0.984, 4.418, 8.026], [3.213, 1.48, 9.961], [6.567, 1.396, 11.378], [9.368, 2.627, 7.519], [2.207, 4.013, 14.507], [7.318, 6.586, 5.364], [1.026, 5.926, 5.768], [5.529, 4.662, 5.909], [1.383, 9.748, 18.322], [3.447, 6.538, 20.77], [5.934, 1.292, 22.529], [3.447, 10.038, 20.772], [8.664, 5.435, 15.882], [5.977, 6.538, 20.572], [0.73, 6.534, 20.593], [3.918, 4.7, 18.934], [5.934, 4.79, 22.527], [3.135, 1.284, 22.59], [2.733, 2.748, 16.7], [8.374, 8.286, 22.593], [0.689, 4.785, 22.55], [5.934, 8.295, 22.522], [8.704, 3.031, 20.778], [7.376, 4.597, 14.608], [6.015, 10.601, 18.328], [3.525, 6.46, 17.978], [4.782, 8.013, 18.934], [9.707, 4.729, 19.008], [6.826, 4.963, 18.813], [5.976, 10.045, 20.568], [1.986, 6.535, 22.173], [7.322, 1.569, 18.303], [0.284, 6.456, 18.431], [3.778, 10.257, 15.479], [9.822, 1.283, 21.073], [5.181, 7.008, 15.05], [7.227, 10.036, 22.157], [3.009, 9.869, 17.202], [0.731, 10.036, 20.592], [5.495, 0.502, 16.478], [-0.036, 6.733, 16.466], [1.986, 3.034, 22.172], [0.216, 9.751, 16.736], [9.819, 4.783, 21.075], [8.386, 3.66, 16.787], [7.227, 6.536, 22.16], [1.986, 10.035, 22.173], [8.703, 10.034, 20.776], [10.0, 8.371, 18.84], [4.438, 1.397, 18.956], [5.979, 3.034, 20.57], [2.891, 2.673, 18.617], [10.204, 4.809, 14.824], [5.501, 6.456, 17.009], [7.227, 3.032, 22.159], [3.134, 8.285, 22.589], [4.565, 4.788, 21.054], [7.976, 3.516, 18.714], [6.613, 6.978, 18.545], [0.731, 3.03, 20.591], [3.45, 3.037, 20.774], [8.984, 8.706, 16.761], [1.489, 5.724, 15.457], [6.936, 4.048, 12.08], [4.564, 8.289, 21.051], [4.566, 1.288, 21.053], [7.25, 8.995, 17.99], [0.69, 8.287, 22.55], [8.373, 4.782, 22.591], [3.357, 1.46, 14.577], [9.82, 8.286, 21.075], [1.564, 1.239, 18.757], [4.951, 8.869, 14.764], [8.474, 10.46, 15.674], [0.69, 1.287, 22.55], [8.376, 1.282, 22.592], [8.341, 6.724, 17.478], [8.704, 6.535, 20.781], [3.133, 4.787, 22.588], [3.307, 6.621, 15.884], [1.998, 7.717, 18.513], [1.978, 2.333, 12.125], [1.129, 8.799, 12.058], [7.19, 1.823, 15.651], [9.583, 8.147, 14.699], [7.348, 9.925, 11.061], [0.772, 1.938, 14.832], [-0.15, 10.339, 14.291], [0.325, 3.431, 13.114], [2.113, 9.36, 14.354]]}, "notes_on_the_results": {"known_limit": "Where our DFT code holds a lanthanide's 4f shell in the core, it uses pslibrary's PAW files with an added f projector. That projector was set by agreement with VASP, so a repeat in VASP isn't wholly independent. "}, "run_times": ["melt and quench of 2 cells with the learned potential PET-MAD, 64 runs (154 atoms): 2,827 to 5,290 s each on 4 vCPUs (AMD EPYC).", "r²SCAN relaxation in our DFT code, 128 runs (154 atoms): 116 to 854 s each on 16 vCPUs (AMD EPYC, Intel Xeon).", "HSE06 single point in our DFT code, 4 runs (154 atoms): 492 to 603 s each on 16 vCPUs (AMD EPYC)."]}